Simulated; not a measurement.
{"formula": "C14H14N4S2", "space_group": "P2_1/c", "property": "electric field gradients and quadrupole couplings", "method": {"name": "r²SCAN+rVV10", "program": "dft", "known_error": "In our tests on 74 crystals, 83 quadrupole couplings of various elements lay typically 10% from the measured ones, and within 25% four times in five, though small ones can be far off."}, "notes": ["The gradients are for atoms at rest. Vzz is the tensor's principal value of largest size. A coupling is the size of eQVzz/h, for the isotope's tabulated quadrupole moment Q (Stone, IAEA, INDC(NDS)-0833, 2021). A site's number counts its element's sites in the structure's order.", "Our tests had no ²H, and no ¹⁴N in a molecule. Where water or a CH₃, NH₃ or NH₄ group turns, a measured coupling is an average, and can be far smaller."], "caution": "Some of these results are doubtful; see the notes after them.", "structure": {"cell": {"a": 8.053, "b": 5.26, "c": 16.053, "beta": 94.64}, "sites": [["C", "4e", 0.0829, 0.0629, 0.4933], ["C", "4e", 0.1394, 0.7127, 0.2189], ["C", "4e", 0.27, 0.0997, 0.0464], ["C", "4e", 0.2677, 0.5389, 0.2353], ["C", "4e", 0.2728, 0.5966, 0.6148], ["C", "4e", 0.4049, 0.5534, 0.1881], ["C", "4e", 0.4075, 0.7621, 0.6266], ["H", "4e", 0.0409, 0.2083, 0.0902], ["H", "4e", 0.0307, 0.7925, 0.7546], ["H", "4e", 0.2734, 0.0036, 0.9856], ["H", "4e", 0.2596, 0.1024, 0.784], ["H", "4e", 0.3807, 0.2224, 0.0535], ["H", "4e", 0.5087, 0.0772, 0.6989], ["H", "4e", 0.5121, 0.7491, 0.5883], ["N", "4e", 0.1221, 0.2488, 0.5462], ["N", "4e", 0.1415, 0.6073, 0.6602], ["S", "4e", 0.1999, 0.5299, 0.9176]], "relaxed_in": "r²SCAN+rVV10", "starting_structure": "a measured one from the Crystallography Open Database"}, "values": {"sites": {"C1": {"Vzz_1e21_V_per_m2": 2.94, "asymmetry": 0.22}, "C2": {"Vzz_1e21_V_per_m2": 3.27, "asymmetry": 0.66}, "C3": {"Vzz_1e21_V_per_m2": 2.86, "asymmetry": 0.15}, "C4": {"Vzz_1e21_V_per_m2": 2.93, "asymmetry": 0.09}, "C5": {"Vzz_1e21_V_per_m2": 2.7, "asymmetry": 0.49}, "C6": {"Vzz_1e21_V_per_m2": 3.71, "asymmetry": 0.08}, "C7": {"Vzz_1e21_V_per_m2": 2.76, "asymmetry": 0.08}, "H1": {"Vzz_1e21_V_per_m2": 3.0, "asymmetry": 0.13, "isotope": "2H", "quadrupole_coupling_size_MHz": 0.207, "highest_NQR_line_MHz": 0.162}, "H2": {"Vzz_1e21_V_per_m2": 2.77, "asymmetry": 0.07, "isotope": "2H", "quadrupole_coupling_size_MHz": 0.191, "highest_NQR_line_MHz": 0.147}, "H3": {"Vzz_1e21_V_per_m2": 2.54, "asymmetry": 0.07, "isotope": "2H", "quadrupole_coupling_size_MHz": 0.175, "highest_NQR_line_MHz": 0.134}, "H4": {"Vzz_1e21_V_per_m2": 2.83, "asymmetry": 0.06, "isotope": "2H", "quadrupole_coupling_size_MHz": 0.195, "highest_NQR_line_MHz": 0.149}, "H5": {"Vzz_1e21_V_per_m2": 2.61, "asymmetry": 0.07, "isotope": "2H", "quadrupole_coupling_size_MHz": 0.18, "highest_NQR_line_MHz": 0.138}, "H6": {"Vzz_1e21_V_per_m2": 2.82, "asymmetry": 0.04, "isotope": "2H", "quadrupole_coupling_size_MHz": 0.195, "highest_NQR_line_MHz": 0.148}, "H7": {"Vzz_1e21_V_per_m2": 2.81, "asymmetry": 0.06, "isotope": "2H", "quadrupole_coupling_size_MHz": 0.194, "highest_NQR_line_MHz": 0.149}, "N1": {"Vzz_1e21_V_per_m2": -4.89, "asymmetry": 0.62, "Vzz_axis": "at 90° to the line to its nearest atom, an H", "isotope": "14N", "quadrupole_coupling_size_MHz": 2.42, "highest_NQR_line_MHz": 2.19}, "N2": {"Vzz_1e21_V_per_m2": -9.42, "asymmetry": 0.25, "Vzz_axis": "at 59° to its shortest bond (to C)", "isotope": "14N", "quadrupole_coupling_size_MHz": 4.65, "highest_NQR_line_MHz": 3.78}, "S": {"Vzz_1e21_V_per_m2": -19.3, "asymmetry": 0.87, "isotope": "33S", "quadrupole_coupling_size_MHz": 32.4, "highest_NQR_line_MHz": 18.1}}}, "ground_state": {"method": "r²SCAN+rVV10", "program": "dft", "energy_above_hull_meV_per_atom": 203, "magnetic_order": "none"}, "notes_on_the_results": {"notes": ["By Löwdin's projections, N1's p orbital along the axis of Vzz holds 1.49 electrons, and the two across it 1.24 each on average; N2's p orbital along the axis of Vzz holds 1.61 electrons, and the two across it 1.16 each on average. These counts move charge from anions to cations, so they compare only between sites with like neighbours, and to about 0.03 electron. In our tests such counts followed large changes of a gradient, but not always those of about 10%.", "Where the asymmetry is near 1, Vzz's sign and axis say little.", "The remaining notes are on the crystal's structure and ground state.", "Its volume ends 6% smaller than in the measured structure from which it began. The calculation leaves out thermal and zero-point expansion.", "In our tests on crystals of molecules, so narrow a gap in r²SCAN+rVV10 was typically 25 to 40% narrower than HSE06's, which may itself be too narrow."]}, "run_times": {"this_property": ["r²SCAN+rVV10 single point with electric field gradients (68 atoms, 60 k-points): 25 s on 16 vCPUs (AMD EPYC).", "r²SCAN+rVV10 single point (68 atoms, 60 k-points): 33 s on 16 vCPUs (AMD EPYC).", "Together these used 15 vCPU-minutes."]}}